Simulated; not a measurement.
{"formula": "Na2Be2Si3O9", "space_group": "Pnma", "property": "band gap", "method": {"name": "HSE06, without phonons or spin–orbit coupling, but for the values that name the coupling", "program": "dft"}, "values": {"band_gap_eV": 6.42, "gap_type": "direct", "valence_top_at": "Γ", "conduction_bottom_at": "Γ", "least_direct_gap_eV": 6.42, "band_gap_with_spin_orbit_eV": 6.42}, "structure": {"cell": {"a": 11.758, "b": 9.42, "c": 6.812}, "sites": [["Na", "8d", 0.1509, 0.0306, 0.1536], ["Be", "8d", 0.0697, 0.0591, 0.5945], ["Si", "4c", 0.0037, 0.25, 0.9007], ["Si", "4c", 0.2541, 0.25, 0.4741], ["Si", "4c", 0.4375, 0.25, 0.1701], ["O", "4c", 0.0261, 0.25, 0.1416], ["O", "4c", 0.3066, 0.25, 0.2488], ["O", "4c", 0.3639, 0.25, 0.6232], ["O", "8d", 0.0406, 0.6092, 0.545], ["O", "8d", 0.0534, 0.1034, 0.8184], ["O", "8d", 0.1875, 0.1031, 0.498]], "relaxed_in": "r²SCAN", "starting_structure": "a calculated one from the Materials Project"}, "ground_state": {"method": "r²SCAN", "program": "dft", "energy_above_hull_meV_per_atom": 5, "band_gap_eV": 5.32, "magnetic_order": "none"}, "notes_on_the_results": {"notes": ["Spin–orbit coupling doesn't change the gap in r²SCAN on this structure, and so is taken not to change HSE06's."], "on_the_method": {"known_error": "In our tests on 19 crystals other than halides to which it gave over 6 eV, HSE06 missed the measured gap, mostly an edge of absorption, by 0.65 eV on average, and was usually too narrow."}}, "run_times": {"this_property": ["HSE06 single point with band energies (64 atoms, 12 k-points, bands at 6 k-points): 38 s on 32 vCPUs (AMD EPYC).", "r²SCAN+SOC single point with band energies (64 atoms, 12 k-points, with a search for the band edges over many further k-points): 52 s on 16 vCPUs (AMD EPYC).", "Together these used 34 vCPU-minutes.", "Of these, the runs added for a study of the band edges with spin–orbit coupling (methods run: r²SCAN+SOC) used 14 vCPU-minutes.", "A calculation may also rest on runs that weren't added for it."]}}